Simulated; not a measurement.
{"formula": "Y3CuGeS7", "space_group": "P6_3", "property": "point defect", "of": {"defect": "Cu vacancy"}, "method": {"name": "r²SCAN supercell at one k-point, searched from several starting structures in PBEsol, corrected for its size, and set against HSE06's band edges", "program": "VASP 6.6.1, with our DFT code for the band edges and the permittivity, and pydefect 0.10.1 for the correction"}, "notes": ["Charges from +1 to −1 were calculated, in a supercell of 48 atoms whose images lie 9.8 Å apart. There, at one mean-value k-point, away from Γ, VASP relaxed nine defect structures with PBEsol, and then, with r²SCAN, the best at each charge that the defect held. A relaxation stops, often at its first step in the second functional, once it is predicted to gain under 4 meV more in the first or 8 meV in the second, and that gain is counted. One that runs out of steps may have up to 50 meV left. The size correction (after Kumagai and Oba) uses a static permittivity of 14.6 to 16.4 by axis.", "The remaining notes are on the crystal's structure and ground state.", "r²SCAN puts Cu's and Ag's filled d levels too high, so such a compound's gap is typically 0.6 to 1.1 eV too narrow, and can close."], "caution": "Some of these results are doubtful; see the notes after them.", "values": {"host_band_gap_eV": 2.86, "stable_charges": [1, -1], "transition_levels": [{"charges": "+1/-1", "above_valence_band_eV": 0.31, "below_conduction_band_eV": 2.55}], "formation_energy_with_fermi_level_at_valence_band_top_eV": {"+1": 0.64, "-1": 1.26}, "formation_energy_with_fermi_level_in_mid_gap_eV": -0.17, "growth_for_these_energies": {"favours_the_defect": "most", "chemical_potentials_from_elements_at_0_K_eV": {"Cu": -0.84}, "in_equilibrium_with": ["elemental S", "solid GeS₂ from the Materials Project", "solid Y₂S₃ (structure by analogy)"]}, "opposite_growth": {"chemical_potentials_from_elements_at_0_K_eV": {"Cu": -0.11}, "in_equilibrium_with": ["elemental Ge", "solid Y₂S₃ (structure by analogy)", "solid Cu₅Ge₂S₇ (structure by analogy)"], "adds_to_formation_energy_eV": 0.73}}, "structure": {"cell": {"a": 9.844, "c": 5.855}, "sites": [["Y", "6c", 0.1359, 0.3582, 0], ["Cu", "2a", 0, 0, 0.0673], ["Ge", "2b", "1/3", "2/3", 0.4185], ["S", "2b", "1/3", "2/3", 0.7929], ["S", "6c", 0.0987, 0.577, 0.2593], ["S", "6c", 0.1013, 0.2581, 0.5462]], "relaxed_in": "r²SCAN", "starting_structure": "a calculated one from the Materials Project"}, "ground_state": {"method": "r²SCAN", "program": "our DFT code", "energy_above_hull_meV_per_atom": 0, "magnetic_order": "none"}, "notes_on_the_results": {"notes": ["Aligned by the mean electrostatic potential, HSE06's valence-band top lies 0.52 eV below r²SCAN's, and its conduction-band bottom 0.19 eV above r²SCAN's, whose gap is 2.15 eV with the supercell's settings. Unless it is said below, a deep level stays put while those edges move, so its depth changes by that edge's shift.", "The level (+1/−1) takes more than one electron at once (negative U), and there the charge 0 lies 0.12 eV higher with its hole self-trapped (and its self-interaction taken out).", "At a charge of −1, its 3 nearest S (at first 2.22 Å away) move by under 0.05 Å on average. At a charge of +1, its 3 nearest S (at first 2.22 Å away) move by up to 0.2 Å outwards and 0.8 Å inwards, and two S have formed a bond of 2.11 Å.", "The following capture's numbers are only for information, and aren't settled, since one of its two states is never stable. At a charge of 0 the defect can capture an electron from the conduction-band bottom, which frees 2.67 eV. The atoms then move, by 3.0 amu^½ Å in mass-weighted distance, and give 0.38 eV to phonons, so the emission peaks at 2.29 eV. Of that relaxation, 0.15 eV is the correction for the cell's size, mostly for the ions' polarisation beyond it. The motion and its forces are only those within the cell. By the forces that set off that motion, the phonons' mean energy is 24 meV, and so the Huang–Rhys factor is 16. That makes the band 0.22 eV wide at half its height in the cold, and 0.34 eV at 300 K. The two states' parabolas cross 3.4 eV up, which is the classical barrier to capture without light. Any error in HSE06's gap passes into these energies. This capture is at the level (0/−1), 0.19 eV above the valence-band top and 2.67 eV below the conduction-band bottom. That isn't among the levels above, since the state at a charge of 0 misses being stable by 0.12 eV where it comes nearest. In that state the hole traps itself. 44% of its orbital is on one S, with 8% on another S nearby. The first S's 4 bonds to Y, of 2.69 to 3.23 Å, lengthen by between 0.06 and 0.27 Å.", "With the Fermi level at the valence-band top, the formation energy is 1.07 eV at a charge of 0. By these runs that charge is never stable.", "With the Fermi level less than 1.60 eV below the conduction-band bottom its energy is below zero, so it would form until it had pushed the Fermi level back.", "The level (+1/−1) lies inside r²SCAN's own valence band, and would leave the gap if it moved with that edge to HSE06's. HSE06 often makes so wide a gap too narrow, by a few tenths of an eV or, in the widest, by over 2 eV, so levels may lie further from one edge or both than is given, and one just inside the true gap may be missed. The edges' error also passes into the formation energies of charged states, and of those with a shallow or localised carrier."], "on_the_method": {"known_error": "This sort of defect wasn't checked systematically, but donors' levels deeper than 0.1 eV were 0.4 eV from measured ones on average, and anion vacancies' 0.6 eV; formation energies were 0.5 eV off for Schottky and Frenkel pairs, nearly all in halides, and a like calculation of neutral oxygen vacancies was 0.8 eV off."}}, "run_times": {"this_property": ["Our DFT code, r²SCAN single point (24 atoms, 36 k-points): 18 s on 4 vCPUs (AMD EPYC).", "Our DFT code, HSE06 single point with band energies (24 atoms, 36 k-points, bands at 3 k-points): 3.8 min on 16 vCPUs (AMD EPYC).", "Our DFT code, r²SCAN single point with band energies (24 atoms, 45 k-points, bands at 4 k-points): 28 s on 4 vCPUs (AMD EPYC).", "Our DFT code, r²SCAN DFPT Γ-point phonons, permittivity and Born charges with their ground state (24 atoms, 45 k-points, further k-points of its own for the field's response): 2.0 min on 16 vCPUs (AMD EPYC).", "pydefect, finite-size charge corrections, 15 runs: 2 to 4 s each on 4 vCPUs, summing to 42 s.", "Its runs, timed or not, include those on the perfect crystal, and any on an element, but not those behind its hull of competing phases."]}}